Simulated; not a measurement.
{"formula": "HfTi2Ni4As4", "space_group": "Pm", "property": "relaxed structure and formation energy", "method": {"name": "r²SCAN", "program": "dft", "known_error": "On compounds other than oxides and halides in our tests, it missed measured formation enthalpies by 0.06 eV per atom and volumes by 1.6% on average. Its competing phases and elements may have used any of our builds. Put on one zero, their energies agreed within 0.13 meV per atom in nine of ten, but about one magnetic run in fifty ended in another state."}, "notes": ["A learned potential took the relaxation's first steps, and DFT finished it. No distortion of lower symmetry was looked for, except any that an order of spins or orbitals brings, so the crystal may be unstable against one.", "The values with spin–orbit coupling rest on a further run, with no atom moved. All the others leave it out.", "The hull is built from a list of measured and predicted phases of these elements, in the same method. Most of those were relaxed by a learned potential and then loosely by DFT, which in a few left the potential's cell as it was.", "In our tests the cohesive energies of 22 transition metals missed by 0.4 eV per atom on average, and a compound carries its elements' errors in proportion.", "The states at the Fermi level are averaged over about 0.1 eV.", "A label such as Ti1 counts that element's sites, in the structure's order."], "values": {"formation_energy_eV_per_atom": -0.765, "energy_above_hull_meV_per_atom": 11, "cohesive_energy_eV_per_atom": 4.93, "band_gap_eV": 0.0, "states_at_fermi_level_per_eV_per_atom": 0.18, "unenhanced_sommerfeld_coefficient_mJ_per_K2_per_mol_of_atoms": 0.42, "density_g_per_cm3": 8.2, "volume_Å3_per_atom": 14.89, "magnetic_order": "none", "formation_energy_with_spin_orbit_eV_per_atom": -0.765, "band_gap_with_spin_orbit_eV": 0.0, "states_at_fermi_level_with_spin_orbit_per_eV_per_atom": 0.18, "dimensions_of_bonding": 3, "is_polar": true, "nearest_neighbours_Å": {"Ni–As": 2.32, "Ti–As": 2.5, "Hf–As": 2.69}, "neighbours": {"Hf": "5 As (2 at 2.69, 1 at 2.71 and 2 at 2.78 Å), 6 Ni at 2.71 to 3.02 Å and 4 Ti (1 at 3.23, 2 at 3.26 and 1 at 3.31 Å) [1 more As at 3.63 Å]", "Ti1": "5 As (1 at 2.50, 2 at 2.56 and 2 at 2.65 Å), 6 Ni at 2.80 to 3.08 Å and 2 Hf at 3.23 and 3.31 Å", "Ti2": "5 As (2 at 2.64, 1 at 2.68 and 2 at 2.71 Å), 6 Ni at 2.69 to 2.94 Å and 2 Hf at 3.26 Å [1 more As at 3.44 Å]", "Ni1": "4 As (1 at 2.32, 2 at 2.35 and 1 at 2.45 Å), 2 Ni at 2.57 Å, 1 Hf at 2.71 Å and 3 Ti (2 at 2.73 and 1 at 3.08 Å) [NiAs₄ tetrahedron, angles 102 to 117°]", "Ni2": "4 As (1 at 2.32, 2 at 2.33 and 1 at 2.38 Å), 2 Ni at 2.73 Å, 3 Ti (1 at 2.80 and 2 at 2.93 Å) and 1 Hf at 3.02 Å [NiAs₄ tetrahedron, angles 93 to 118°]", "Ni3 and Ni4": "4 As at 2.37 to 2.48 Å, 2 Ni at 2.57 to 2.73 Å, 3 Ti at 2.69 to 2.94 Å and 2 Hf at 2.80 to 2.85 Å", "As1": "4 Ni (1 at 2.32, 2 at 2.37 and 1 at 2.38 Å), 2 Ti at 2.64 Å and 1 Hf at 2.71 Å", "As2": "4 Ni (1 at 2.32, 2 at 2.41 and 1 at 2.45 Å) and 3 Ti (1 at 2.50 and 2 at 2.71 Å)", "As3": "4 Ni (2 at 2.35, 1 at 2.47 and 1 at 2.48 Å), 2 Ti at 2.56 Å and 2 Hf at 2.78 Å", "As4": "4 Ni (2 at 2.33, 1 at 2.41 and 1 at 2.42 Å), 3 Ti (2 at 2.65 and 1 at 2.68 Å) and 2 Hf at 2.69 Å"}, "shortest_distances_of_other_pairs_Å": {"Hf–Hf": 3.7, "Ti–Ti": 3.7}, "lowest_mixture_of_other_formulas": [{"formula": "Ti3Ni4As4", "space_group": "Pm", "share_of_atoms": 0.5, "formation_energy_eV_per_atom": -0.76, "structure_is_from": "OQMD"}, {"formula": "Hf2TiNi4As4", "space_group": "Pm", "share_of_atoms": 0.5, "formation_energy_eV_per_atom": -0.787, "structure_is_from": "OQMD"}], "energy_above_that_mixture_meV_per_atom": 9}, "structure": {"cell": {"a": 6.246, "b": 3.7, "c": 7.087, "beta": 90.41}, "sites": [["Hf", "1a", 0, 0, 0], ["Ti", "1a", 0.4944, 0, 0.1355], ["Ti", "1b", 0.9365, 0.5, 0.6258], ["Ni", "1a", 0.0861, 0, 0.376], ["Ni", "1a", 0.6043, 0, 0.7534], ["Ni", "1b", 0.3156, 0.5, 0.8752], ["Ni", "1b", 0.8345, 0.5, 0.2565], ["As", "1a", 0.2326, 0, 0.6783], ["As", "1a", 0.7012, 0, 0.438], ["As", "1b", 0.2261, 0.5, 0.215], ["As", "1b", 0.696, 0.5, 0.9372]], "relaxed_in": "r²SCAN", "before_relaxation": {"source": "a calculated one from the Open Quantum Materials Database", "space_group": "Pm", "cell": {"a": 6.241, "b": 3.715, "c": 7.154, "beta": 90.32}, "sites": [["Hf", "1a", 0, 0, 0], ["Ti", "1a", 0.4946, 0, 0.1345], ["Ti", "1b", 0.934, 0.5, 0.6265], ["Ni", "1a", 0.0852, 0, 0.376], ["Ni", "1a", 0.604, 0, 0.7526], ["Ni", "1b", 0.3141, 0.5, 0.8742], ["Ni", "1b", 0.8309, 0.5, 0.2571], ["As", "1a", 0.2312, 0, 0.6777], ["As", "1a", 0.6955, 0, 0.4386], ["As", "1b", 0.2274, 0.5, 0.2163], ["As", "1b", 0.6969, 0.5, 0.9379]]}}, "notes_on_the_results": {"notes": ["Through its 5 As, Hf shares edges with 2 Hf, 4 Ti and 6 Ni, and corners with 4 Ti and 8 Ni. Through its 5 As, Ti1 shares edges with 2 Hf, 2 Ti and 6 Ni, and corners with 4 Hf, 4 Ti (Ti–As–Ti 134 to 135°) and 8 Ni. Through its 5 As, Ti2 shares edges with 2 Hf, 2 Ti and 6 Ni, and corners with 4 Ti (Ti–As–Ti 134 to 135°) and 8 Ni. Through its 4 As, each Ni shares edges with 1 to 2 Hf, 3 Ti and 2 Ni, and corners with 0 to 3 Hf, 3 to 5 Ti and 8 Ni (Ni–As–Ni 101 to 129°).", "The formation energy is relative to hcp Hf, ω-Ti (lower in r²SCAN than its usual form), ferromagnetic fcc Ni and black As (not its usual form).", "The crystal lies 11 meV per atom above another structure of this formula, one from OQMD in space group Pm too but with its atoms arranged differently. That structure has a formation energy of −0.776 eV per atom and 14.9 Å³ per atom, and is listed with 11 atoms in its primitive cell. On its own mesh of k-points, that structure's gap is zero in r²SCAN.", "No lower state came from starting with parallel or opposed spins.", "It has no gap, as the valence and conduction bands overlap, by at least 0.26 eV.", "With spin–orbit coupling it has no gap, as the valence and conduction bands overlap by at least 0.25 eV. Without it there is none, as they overlap by at least 0.26 eV. The two overlaps come from different k-points, so a change in them needn't all be the coupling's."]}, "run_times": {"relaxation_and_ground_state": ["The learned potential PET-OMat, first guess at the structure, which DFT may not use (11 atoms): 13 s on 4 vCPUs (AMD EPYC).", "r²SCAN single point, 5 runs (11 atoms): from 23 s (200 k-points, light settings) to 29 s (216 k-points, light settings) on 4 vCPUs (AMD EPYC), summing to 2.2 min.", "r²SCAN single point, 9 runs: from 10 s (11 atoms, 210 k-points, spin-polarised, light settings) to 41 s (22 atoms, 112 k-points, spin-polarised, light settings) on 16 vCPUs (AMD EPYC), summing to 3.9 min.", "r²SCAN relaxation (11 atoms, 216 k-points, 6 steps): 23 s on 16 vCPUs (AMD EPYC).", "r²SCAN single point with band energies, 3 runs (11 atoms, 280 k-points): from 14 s (bands at 25 k-points) to 77 s (bands at 1,290 k-points) on 16 vCPUs (AMD EPYC), summing to 2.1 min.", "r²SCAN single point with density of states (11 atoms, 108 k-points, 864-point k-mesh for the density of states): 19 s on 16 vCPUs (AMD EPYC).", "r²SCAN+SOC single point with density of states (11 atoms, 108 k-points, 864-point k-mesh for the density of states): 82 s on 16 vCPUs (AMD EPYC).", "r²SCAN+SOC single point with band energies (11 atoms, 108 k-points, bands at 14 k-points): 25 s on 16 vCPUs (AMD EPYC).", "Together these used 2.4 vCPU-hours."]}}